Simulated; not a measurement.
{"formula": "Cs2K3NaBr6", "space_group": "C2/m", "property": "orbital make-up of the electronic states", "method": {"name": "r²SCAN+rVV10, with Löwdin's projections of the states", "program": "our DFT code", "known_error": "In our tests on 61 crystals, our DFT code and VASP agreed within 0.05 eV on a centre and 1 point on a share nine times in ten, but another choice of orbitals often changes a share by 10 to 60% of itself, and typically moves a centre by 0.1 eV, or by 0.3 for an early metal's d and 0.7 for a metal's p."}, "notes": ["Our DFT code projects the states on free atoms' orbitals, made orthogonal by Löwdin's method, and our own script averages over energy, so counts and shares are approximate.", "A shell's centre is the mean energy of the middle 80% of its filled states, over all its element's atoms, and its marks are the means around their 10% and 90% points. Its count includes its share of the bonds, so a formally empty shell has one too.", "Energies are from the valence-band top, and states are counted down to −17 eV. A shell may have gaps between its marks, so its centre is a mean and needn't be a level. Weight in a distant band can pull a mark far out, and the centre too.", "The shares of the highest filled and the lowest empty state are means over any states that are degenerate with them. Those within 0.3 eV can differ, since a flatter band nearby can outweigh that state.", "The empty d shell of Cs isn't projected on, so the other atoms' shares take in part of that weight.", "These states are calculated without spin–orbit coupling, which would split Br 4p and Cs 5p.", "The remaining notes are on the crystal's structure and ground state.", "The gap of a halide in r²SCAN+rVV10 is typically 25 to 35% too narrow, by our tests."], "caution": "Some of these results are doubtful; see the notes after them.", "structure": {"cell": {"a": 8.288, "b": 14.244, "c": 8.124, "beta": 109.81}, "sites": [["Cs", "4g", 0, 0.1662, 0], ["K", "2c", 0, 0, 0.5], ["K", "4h", 0, 0.3291, 0.5], ["Na", "2b", 0, 0.5, 0], ["Br", "4i", 0.2918, 0, 0.2505], ["Br", "8j", 0.2405, 0.3477, 0.2629]], "relaxed_in": "r²SCAN+rVV10", "starting_structure": "a calculated one from the Alexandria database"}, "values": {"filled_shells": {"Cs 5p": {"electrons_per_atom": 6.0, "centre_eV": -6.26, "lower_mark_eV": -6.4, "upper_mark_eV": -6.0}, "K 3p": {"electrons_per_atom": 6.0, "centre_eV": -11.59, "lower_mark_eV": -11.8, "upper_mark_eV": -11.5}, "Br 4p": {"electrons_per_atom": 5.8, "centre_eV": -0.51, "lower_mark_eV": -1.0, "upper_mark_eV": -0.1}}, "shares_within_0.3_eV_of_the_valence_band_top_percent": {"Br 4p": 97, "the rest": 3}, "shares_within_0.3_eV_of_the_conduction_band_bottom_percent": {"Br 4p": 2, "the rest": 98}, "shares_of_the_highest_filled_state_percent": {"Br 4p": 98, "the rest": 2}, "shares_of_the_lowest_empty_state_percent": {"the rest": 100}}, "ground_state": {"method": "r²SCAN+rVV10", "program": "our DFT code", "energy_above_hull_meV_per_atom": 52, "magnetic_order": "none"}, "notes_on_the_results": {"notes": ["The highest energy at which Cs 5p holds most of the states is −6.15 eV, and the next band begins 4.80 eV above that. The highest energy at which K 3p holds most of the states is −11.45 eV, and the next band begins 5.05 eV above that.", "The rest of the states lies in shells that aren't named, such as most elements' outer s, or in no orbital, as between the atoms. At the conduction-band bottom it is so large that the named shells are a poor description. Most metals' empty p shells aren't projected on, so their neighbours' counts and shares take in part of that weight."]}, "run_times": {"this_property": ["Our DFT code, r²SCAN+rVV10 single point with density of states (12 atoms, 4×4×4 k-mesh, 8×8×8 k-mesh for the density of states): 52 s on 16 vCPUs (Intel Xeon)."]}}